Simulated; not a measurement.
{"formula": "C30H38S12", "space_group": "P-1", "property": "electric field gradients and quadrupole couplings", "method": {"name": "r²SCAN+rVV10", "program": "dft", "known_error": "In our tests on 74 crystals, 83 quadrupole couplings of various elements lay typically 10% from the measured ones, and within 25% four times in five, though small ones can be far off."}, "notes": ["The gradients are for atoms at rest. Vzz is the tensor's principal value of largest size. A coupling is the size of eQVzz/h, for the isotope's tabulated quadrupole moment Q (Stone, IAEA, INDC(NDS)-0833, 2021). A site's number counts its element's sites in the structure's order.", "Our tests had no ²H. Where water or a CH₃, NH₃ or NH₄ group turns, a measured coupling is an average, and can be far smaller."], "caution": "Some of these results are doubtful; see the notes after them.", "structure": {"cell": {"a": 5.315, "b": 8.787, "c": 18.527, "alpha": 77.66, "beta": 84.94, "gamma": 84.6}, "sites": [["C", "2i", 0.0404, 0.3925, 0.1068], ["C", "2i", 0.076, 0.083, 0.303], ["C", "2i", -0.0193, 0.1998, 0.7359], ["C", "2i", 0.098, 0.2683, 0.0604], ["C", "2i", 0.0696, 0.6515, 0.4669], ["C", "2i", 0.1411, 0.2296, 0.272], ["C", "2i", 0.1414, 0.3697, 0.4831], ["C", "2i", 0.1143, 0.1224, 0.805], ["C", "2i", 0.14, 0.7709, 0.9695], ["C", "2i", 0.2096, 0.5204, 0.4498], ["C", "2i", 0.2692, 0.4319, 0.141], ["C", "2i", 0.2541, 0.7324, 0.6387], ["C", "2i", 0.2803, 0.2333, 0.8284], ["C", "2i", 0.4384, 0.151, 0.8921], ["C", "2i", 0.4549, 0.6703, 0.6019], ["H", "2i", -0.0257, 0.0817, 0.8503], ["H", "2i", 0.1324, 0.6932, 0.2569], ["H", "2i", 0.0403, 0.4997, 0.9278], ["H", "2i", 0.1252, 0.7677, 0.4417], ["H", "2i", 0.0982, 0.8558, 1.0051], ["H", "2i", 0.1055, 0.6445, 0.849], ["H", "2i", 0.1876, 0.1631, 0.0943], ["H", "2i", 0.226, 0.5341, 0.166], ["H", "2i", 0.1164, 0.2326, 0.6883], ["H", "2i", 0.238, 0.3086, 0.0148], ["H", "2i", 0.1614, 0.3317, 0.844], ["H", "2i", 0.2357, 0.6664, 1.0022], ["H", "2i", 0.2317, 0.019, 0.7945], ["H", "2i", 0.2746, 0.8198, 0.9244], ["H", "2i", 0.3191, 0.1049, 0.9416], ["H", "2i", 0.4284, 0.4575, 0.0997], ["H", "2i", 0.4044, 0.2851, 0.7809], ["H", "2i", 0.4369, 0.7705, 0.093], ["H", "2i", 0.4442, 0.9473, 0.1236], ["S", "2i", 0.0352, 0.6163, 0.696], ["S", "2i", 0.2549, 0.9149, 0.2888], ["S", "2i", 0.1804, 0.9342, 0.6298], ["S", "2i", 0.3414, 0.2137, 0.4616], ["S", "2i", 0.4037, 0.2712, 0.2101], ["S", "2i", 0.4785, 0.5322, 0.3879]], "relaxed_in": "r²SCAN+rVV10", "starting_structure": "a measured one from the Crystallography Open Database"}, "values": {"sites": {"C1": {"Vzz_1e21_V_per_m2": 0.73, "asymmetry": 0.78}, "C2": {"Vzz_1e21_V_per_m2": 1.63, "asymmetry": 0.32}, "C3": {"Vzz_1e21_V_per_m2": 2.6, "asymmetry": 0.11}, "C4": {"Vzz_1e21_V_per_m2": -0.56, "asymmetry": 0.53}, "C5": {"Vzz_1e21_V_per_m2": 1.65, "asymmetry": 0.46}, "C6": {"Vzz_1e21_V_per_m2": 1.61, "asymmetry": 0.39}, "C7": {"Vzz_1e21_V_per_m2": -2.03, "asymmetry": 0.28}, "C8": {"Vzz_1e21_V_per_m2": -0.76, "asymmetry": 0.98}, "C9": {"Vzz_1e21_V_per_m2": 0.41, "asymmetry": 0.67}, "C10": {"Vzz_1e21_V_per_m2": -2.06, "asymmetry": 0.3}, "C11": {"Vzz_1e21_V_per_m2": 2.44, "asymmetry": 0.14}, "C12": {"Vzz_1e21_V_per_m2": 2.69, "asymmetry": 0.41}, "C13": {"Vzz_1e21_V_per_m2": -0.45, "asymmetry": 0.82}, "C14": {"Vzz_1e21_V_per_m2": 0.43, "asymmetry": 0.52}, "C15": {"Vzz_1e21_V_per_m2": 2.59, "asymmetry": 0.26}, "H1": {"Vzz_1e21_V_per_m2": 2.75, "asymmetry": 0.03, "isotope": "2H", "quadrupole_coupling_size_MHz": 0.19, "highest_NQR_line_MHz": 0.144}, "H2": {"Vzz_1e21_V_per_m2": 2.73, "asymmetry": 0.04, "isotope": "2H", "quadrupole_coupling_size_MHz": 0.189, "highest_NQR_line_MHz": 0.144}, "H3": {"Vzz_1e21_V_per_m2": 2.71, "asymmetry": 0.03, "isotope": "2H", "quadrupole_coupling_size_MHz": 0.187, "highest_NQR_line_MHz": 0.142}, "H4": {"Vzz_1e21_V_per_m2": 2.81, "asymmetry": 0.09, "isotope": "2H", "quadrupole_coupling_size_MHz": 0.194, "highest_NQR_line_MHz": 0.15}, "H5": {"Vzz_1e21_V_per_m2": 2.82, "asymmetry": 0.02, "isotope": "2H", "quadrupole_coupling_size_MHz": 0.195, "highest_NQR_line_MHz": 0.147}, "H6": {"Vzz_1e21_V_per_m2": 2.67, "asymmetry": 0.03, "isotope": "2H", "quadrupole_coupling_size_MHz": 0.184, "highest_NQR_line_MHz": 0.14}, "H7": {"Vzz_1e21_V_per_m2": 2.73, "asymmetry": 0.02, "isotope": "2H", "quadrupole_coupling_size_MHz": 0.189, "highest_NQR_line_MHz": 0.142}, "H8": {"Vzz_1e21_V_per_m2": 2.76, "asymmetry": 0.03, "isotope": "2H", "quadrupole_coupling_size_MHz": 0.191, "highest_NQR_line_MHz": 0.144}, "H9": {"Vzz_1e21_V_per_m2": 2.7, "asymmetry": 0.03, "isotope": "2H", "quadrupole_coupling_size_MHz": 0.186, "highest_NQR_line_MHz": 0.141}, "H10": {"Vzz_1e21_V_per_m2": 2.72, "asymmetry": 0.03, "isotope": "2H", "quadrupole_coupling_size_MHz": 0.188, "highest_NQR_line_MHz": 0.142}, "H11": {"Vzz_1e21_V_per_m2": 2.76, "asymmetry": 0.03, "isotope": "2H", "quadrupole_coupling_size_MHz": 0.191, "highest_NQR_line_MHz": 0.145}, "H12": {"Vzz_1e21_V_per_m2": 2.81, "asymmetry": 0.02, "isotope": "2H", "quadrupole_coupling_size_MHz": 0.194, "highest_NQR_line_MHz": 0.147}, "H13": {"Vzz_1e21_V_per_m2": 2.68, "asymmetry": 0.03, "isotope": "2H", "quadrupole_coupling_size_MHz": 0.185, "highest_NQR_line_MHz": 0.14}, "H14": {"Vzz_1e21_V_per_m2": 2.76, "asymmetry": 0.02, "isotope": "2H", "quadrupole_coupling_size_MHz": 0.191, "highest_NQR_line_MHz": 0.144}, "H15": {"Vzz_1e21_V_per_m2": 2.82, "asymmetry": 0.02, "isotope": "2H", "quadrupole_coupling_size_MHz": 0.195, "highest_NQR_line_MHz": 0.147}, "H16": {"Vzz_1e21_V_per_m2": 2.73, "asymmetry": 0.04, "isotope": "2H", "quadrupole_coupling_size_MHz": 0.188, "highest_NQR_line_MHz": 0.143}, "H17": {"Vzz_1e21_V_per_m2": 2.72, "asymmetry": 0.03, "isotope": "2H", "quadrupole_coupling_size_MHz": 0.188, "highest_NQR_line_MHz": 0.143}, "H18": {"Vzz_1e21_V_per_m2": 2.84, "asymmetry": 0.02, "isotope": "2H", "quadrupole_coupling_size_MHz": 0.196, "highest_NQR_line_MHz": 0.148}, "H19": {"Vzz_1e21_V_per_m2": 2.78, "asymmetry": 0.02, "isotope": "2H", "quadrupole_coupling_size_MHz": 0.192, "highest_NQR_line_MHz": 0.145}, "S1": {"Vzz_1e21_V_per_m2": -22.3, "asymmetry": 0.86, "Vzz_axis": "at 88° to its shortest bond (to C)", "isotope": "33S", "quadrupole_coupling_size_MHz": 37.4, "highest_NQR_line_MHz": 20.9}, "S2": {"Vzz_1e21_V_per_m2": -25.4, "asymmetry": 0.68, "Vzz_axis": "at 89° to its shortest bond (to C)", "isotope": "33S", "quadrupole_coupling_size_MHz": 42.6, "highest_NQR_line_MHz": 22.9}, "S3": {"Vzz_1e21_V_per_m2": -22.0, "asymmetry": 0.86, "Vzz_axis": "at 88° to its shortest bond (to C)", "isotope": "33S", "quadrupole_coupling_size_MHz": 37.0, "highest_NQR_line_MHz": 20.7}, "S4": {"Vzz_1e21_V_per_m2": -22.0, "asymmetry": 0.85, "Vzz_axis": "at 89° to its shortest bond (to C)", "isotope": "33S", "quadrupole_coupling_size_MHz": 36.9, "highest_NQR_line_MHz": 20.6}, "S5": {"Vzz_1e21_V_per_m2": -26.1, "asymmetry": 0.67, "Vzz_axis": "at 90° to its shortest bond (to C)", "isotope": "33S", "quadrupole_coupling_size_MHz": 43.9, "highest_NQR_line_MHz": 23.5}, "S6": {"Vzz_1e21_V_per_m2": -22.1, "asymmetry": 0.84, "Vzz_axis": "at 90° to its shortest bond (to C)", "isotope": "33S", "quadrupole_coupling_size_MHz": 37.1, "highest_NQR_line_MHz": 20.6}}}, "ground_state": {"method": "r²SCAN+rVV10", "program": "dft", "energy_above_hull_meV_per_atom": 130, "magnetic_order": "none"}, "notes_on_the_results": {"notes": ["By Löwdin's projections, S1's p orbital along the axis of Vzz holds 1.76 electrons, and the two across it 1.14 each on average; S2's p orbital along the axis of Vzz holds 1.84 electrons, and the two across it 1.13 each on average; S5's p orbital along the axis of Vzz holds 1.85 electrons, and the two across it 1.13 each on average. These counts move charge from anions to cations, so they compare only between sites with like neighbours, and to about 0.03 electron. In our tests such counts followed large changes of a gradient, but not always those of about 10%.", "Where the asymmetry is near 1, Vzz's sign and axis say little.", "The remaining notes are on the crystal's structure and ground state.", "Its volume ends 7% smaller than in the measured structure from which it began. The calculation leaves out thermal and zero-point expansion.", "In our tests on crystals of molecules, so narrow a gap in r²SCAN+rVV10 was typically 25 to 40% narrower than HSE06's, which may itself be too narrow."]}, "run_times": {"this_property": ["r²SCAN+rVV10 single point with electric field gradients (80 atoms, 48 k-points): 43 s on 16 vCPUs (Intel Xeon).", "r²SCAN+rVV10 single point (80 atoms, 48 k-points): 85 s on 16 vCPUs (Intel Xeon).", "Together these used 34 vCPU-minutes."]}}